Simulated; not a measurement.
{"material": "Sb(0001) on BaSO₄(001) (baryte structure)", "family": "metal films on oxides and halides", "design": {"metal": "Sb(0001)", "substrate": "BaSO4(001)"}, "interface": "Sb(0001) on BaSO₄(001) (baryte structure)", "metal_structure": "α-arsenic", "model": "A clean film on a clean face, at 0 K. It is strained to a common cell with at least six of its atoms to a layer, and never to a smaller one or a multiple of that, even where the two lattices match, so it usually meets the face at many different sites. The work of adhesion is the work to part them, or twice the metal's surface energy if that is less. The contact angle follows from it by the Young–Dupré equation.", "method": "r²SCAN+rVV10 with PAW at 450 eV, in the DFT code. The learned potential PET-MAD searched for the face's reconstruction and the film's placing, and DFT relaxed the lowest that it found, with the ceramic's lower half held and the film's outer layers rigid. There is no dipole correction. Each material's crystal and surface energy, and an insulator's band edges, were calculated once beforehand, and aren't among this design's timed runs.", "check_against_measurements": {"summary": "The work of adhesion was compared with published wetting, mostly read at second hand (Harding 1970, Ogino 1973, Li 1992, Gladkikh 2015, and others). Nearly all is of liquid drops, whose works were divided by 0.78, the median ratio of the liquids' measured tensions to the calculated surface energies. On 46 pairs, changes were 0.73 J/m² off, against 0.84 for predicting none, but changes of substrate alone were no better than predicting none, and Fe, Co and Ni on silica came out about 1 J/m² too low. So the least change is supported only for a change of metal. A single contact angle, fitted to all pairs, does better, at 0.60. Pairs that reacted in the laboratory were left out, though some are allowed here, such as Ti on MgO. The angle was not scored, and the height and the barrier are unchecked. Three pairs that were found later, on Y₂O₃ and BaTiO₃, were missed by 0.4 to 0.6 J/m², and leave those figures nearly as they are. Only 16 of the listed crystals were compared, so the rest are unchecked, as are films of Sb, Bi and compounds.", "properties": {"work of adhesion": {"bar": "missed, with an error in a change of 0.73 J/m² where at most 0.45 was allowed, and 73% of signs right where 80% were needed", "least_change_taken_as_resolved": "0.8 J/m²"}}, "failed": {"a work of adhesion's change between two substrates": "an error in a change of 0.68 J/m², against a bar of 0.45 and 0.60 for predicting no change"}}, "known_limit": "The work to part is the strained film's, while the metal's surface energy is the unstrained one. The contact angle, the cap on the work of adhesion and any interface energy therefore mix the two, and may be biased where the strain changes the film's area by over 5%, as it does in this cell. The size of that bias wasn't calculated.", "warnings": ["To fit the cell, the film is strained by over 7% in one direction, far more than a thick film would hold. The work to part is that strained film's, while the metal's surface energy, which sets the contact angle and caps the work of adhesion, is the unstrained one."], "work_of_adhesion_J_per_m2": 0.23, "work_to_part_J_per_m2": 0.23, "work_to_part_before_sides_relax_J_per_m2": 0.24, "work_to_part_by_PET_MAD_J_per_m2": 0.12, "given_back_as_sides_relax_J_per_m2": {"film": 0.01, "ceramic": 0.01}, "contact_angle_degrees": 104, "metal_surface_energy_J_per_m2": 0.3, "ceramic_surface_energy_mean_of_both_faces_J_per_m2": 0.53, "first_layer_above_highest_ceramic_atom_angstrom": 2.53, "first_layer_to_nearest_ceramic_atom": {"Sb–O": {"least_angstrom": 3.06, "mean_angstrom": 3.45, "film_atoms": 8, "film_atoms_near_the_least": 4, "near_means_within_angstrom": 0.35}, "Sb–Ba": {"least_angstrom": 3.76, "mean_angstrom": 4.38, "film_atoms": 8, "film_atoms_near_the_least": 4, "near_means_within_angstrom": 0.35}, "Sb–S": {"least_angstrom": 3.69, "mean_angstrom": 4.39, "film_atoms": 8, "film_atoms_near_the_least": 1, "near_means_within_angstrom": 0.35}}, "in_the_top_angstrom_of_a_cell_of_the_bare_face": "3 O, 1 Ba and 1 S", "area_angstrom2": 143.5, "film_principal_strains": [0.0822, 0.0222], "angle_as_laid_between_film_shortest_in_plane_bond_and_face_shortest_repeat_degrees": 28.6, "k_mesh": [3, 2, 1], "electron_barrier_with_HSE06_edges_eV": 4.61, "ceramic_HSE06_gap_on_its_mesh_eV": 8.26, "barrier_range_over_the_middle_atoms_eV": 0.15, "barrier_definition": "The bulk's HSE06 conduction edge, lined up on the electrostatic potential at the slab's middle atoms, less the slab's r²SCAN+rVV10 Fermi level. The range is the span of those atoms' line-ups. That span is between single sites of a thin, relaxed slab, and isn't the mean's error. In 173 test designs the innermost atoms alone moved the mean by at most about 0.25 eV.", "bulk_HSE06_and_r2SCAN_edges_seconds_on_16_CPUs": 94, "crystals": ["BaSO₄ is indexed in Pnma, with a = 8.848 Å, b = 5.408 Å, c = 7.126 Å, as DFT relaxed it. It started from the Crystallography Open Database's entry 8107510, which PET-MAD relaxed first.", "Sb is indexed in R-3m, with a = 4.328 Å, c = 11.344 Å, as DFT relaxed it. It started from the Crystallography Open Database's entry 9009655, which PET-MAD relaxed first."], "structure_relaxed_by_PET_MAD": {"cell_angstrom": [[-8.848, 0.0, 0.0], [0.0, -16.224, 0.0], [0.0, 0.0, 36.169]], "elements": ["O", "O", "O", "O", "O", "O", "Ba", "Ba", "Ba", "O", "O", "O", "O", "O", "O", "S", "S", "S", "S", "S", "S", "O", "O", "O", "O", "O", "O", "Ba", "Ba", "Ba", "O", "O", "O", "O", "O", "O", "O", "O", "O", "O", "O", "O", "Ba", "Ba", "Ba", "O", "O", "O", "O", "O", "O", "S", "S", "S", "S", "S", "S", "O", "O", "O", "O", "O", "O", "Ba", "Ba", "Ba", "O", "O", "O", "O", "O", "O", "O", "O", "O", "O", "O", "O", "Ba", "Ba", "Ba", "O", "O", "O", "O", "O", "O", "S", "S", "S", "S", "S", "S", "O", "O", "O", "O", "O", "O", "Ba", "Ba", "Ba", "O", "O", "O", "O", "O", "O", "O", "O", "O", "O", "O", "O", "Ba", "Ba", "Ba", "O", "O", "O", "O", "O", "O", "S", "S", "S", "S", "S", "S", "O", "O", "O", "O", "O", "O", "Ba", "Ba", "Ba", "O", "O", "O", "O", "O", "O", "Sb", "Sb", "Sb", "Sb", "Sb", "Sb", "Sb", "Sb", "Sb", "Sb", "Sb", "Sb", "Sb", "Sb", "Sb", "Sb", "Sb", "Sb", "Sb", "Sb", "Sb", "Sb", "Sb", "Sb", "Sb", "Sb", "Sb", "Sb", "Sb", "Sb", "Sb", "Sb", "Sb", "Sb", "Sb", "Sb", "Sb", "Sb", "Sb", "Sb", "Sb", "Sb", "Sb", "Sb", "Sb", "Sb", "Sb", "Sb"], "positions_angstrom": [[-7.122, -9.705, 5.5], [-7.122, -4.297, 5.5], [-7.122, -15.113, 5.5], [-0.708, -9.938, 5.826], [-0.708, -4.53, 5.826], [-0.708, -15.346, 5.826], [-6.027, -6.941, 6.414], [-6.027, -1.533, 6.414], [-6.027, -12.349, 6.414], [-3.839, -10.748, 6.521], [-3.839, -5.34, 6.521], [-3.839, -16.156, 6.521], [-3.685, -8.31, 6.386], [-3.685, -2.902, 6.386], [-3.685, -13.718, 6.386], [-8.257, -9.703, 6.445], [-8.257, -4.295, 6.445], [-8.257, -15.111, 6.445], [-3.863, -9.478, 7.285], [-3.863, -4.07, 7.285], [-3.863, -14.886, 7.285], [-8.02, -10.789, 7.463], [-8.02, -5.381, 7.463], [-8.02, -16.197, 7.463], [-8.248, -8.393, 7.187], [-8.248, -2.985, 7.187], [-8.248, -13.801, 7.187], [-1.658, -6.74, 7.543], [-1.658, -1.332, 7.543], [-1.658, -12.148, 7.543], [-5.173, -9.342, 7.966], [-5.173, -3.934, 7.966], [-5.173, -14.75, 7.966], [-2.744, -9.494, 8.265], [-2.744, -4.086, 8.265], [-2.744, -14.902, 8.265], [-6.094, -6.755, 9.077], [-6.094, -1.347, 9.077], [-6.094, -12.162, 9.077], [-3.669, -6.796, 9.445], [-3.669, -1.388, 9.445], [-3.669, -12.204, 9.445], [-7.23, -9.484, 9.808], [-7.23, -4.077, 9.808], [-7.23, -14.892, 9.808], [-0.738, -5.544, 10.01], [-0.738, -0.136, 10.01], [-0.738, -10.952, 10.01], [-0.707, -7.947, 10.0], [-0.707, -2.539, 10.0], [-0.707, -13.355, 10.0], [-4.996, -6.772, 10.074], [-4.996, -1.364, 10.074], [-4.996, -12.179, 10.074], [-0.574, -6.747, 10.877], [-0.574, -1.339, 10.877], [-0.574, -12.155, 10.877], [-5.129, -5.561, 10.929], [-5.129, -0.153, 10.929], [-5.129, -10.969, 10.929], [-5.162, -7.97, 10.94], [-5.162, -2.562, 10.94], [-5.162, -13.378, 10.94], [-2.798, -9.446, 11.076], [-2.798, -4.038, 11.076], [-2.798, -14.854, 11.076], [-8.092, -6.733, 11.498], [-8.092, -1.325, 11.498], [-8.092, -12.141, 11.498], [-1.666, -6.76, 11.875], [-1.666, -1.352, 11.875], [-1.666, -12.168, 11.875], [-7.216, -9.432, 12.676], [-7.234, -4.001, 12.671], [-7.258, -14.853, 12.628], [-0.792, -9.476, 13.043], [-0.806, -4.074, 13.058], [-0.826, -14.887, 13.07], [-6.091, -6.772, 13.43], [-6.1, -1.362, 13.422], [-6.091, -12.184, 13.41], [-3.761, -10.663, 13.602], [-3.764, -5.246, 13.584], [-3.759, -16.067, 13.586], [-3.733, -8.251, 13.58], [-3.74, -2.833, 13.592], [-3.728, -13.655, 13.589], [-8.312, -9.464, 13.67], [-8.32, -4.051, 13.674], [-8.323, -14.87, 13.652], [-3.868, -9.448, 14.452], [-3.884, -4.04, 14.448], [-3.91, -14.86, 14.442], [-8.147, -10.676, 14.527], [-8.137, -5.268, 14.518], [-8.144, -16.076, 14.514], [-8.186, -8.272, 14.564], [-8.202, -2.863, 14.576], [-8.171, -13.669, 14.526], [-1.659, -6.728, 14.674], [-1.665, -1.299, 14.687], [-1.653, -12.158, 14.7], [-5.165, -9.422, 15.141], [-5.192, -4.031, 15.116], [-5.25, -14.842, 15.043], [-2.73, -9.456, 15.412], [-2.761, -4.06, 15.423], [-2.835, -14.879, 15.467], [-6.125, -6.752, 16.33], [-6.093, -1.338, 16.308], [-6.05, -12.133, 16.274], [-3.692, -6.902, 16.628], [-3.665, -1.499, 16.659], [-3.63, -12.175, 16.69], [-7.201, -9.515, 17.003], [-7.191, -4.097, 17.021], [-7.185, -14.889, 16.984], [-0.807, -5.497, 17.056], [-0.781, -0.137, 17.098], [-0.784, -10.893, 17.187], [-0.58, -7.869, 17.546], [-0.486, -2.464, 17.734], [-0.639, -13.31, 17.251], [-5.004, -6.775, 17.31], [-4.994, -1.354, 17.31], [-4.981, -12.147, 17.305], [-0.624, -6.503, 18.158], [-0.547, -1.062, 18.263], [-0.547, -12.071, 18.097], [-5.034, -5.511, 18.089], [-5.025, -0.082, 18.07], [-5.096, -10.914, 18.13], [-5.182, -7.952, 18.203], [-5.194, -2.52, 18.213], [-5.143, -13.358, 18.148], [-2.871, -9.388, 18.054], [-2.851, -3.894, 18.067], [-2.815, -14.74, 18.145], [-8.22, -6.191, 18.853], [-8.134, -0.677, 18.902], [-8.06, -11.952, 18.678], [-1.815, -6.422, 19.043], [-1.713, -0.95, 19.172], [-1.632, -12.117, 19.103], [-11.702, -2.753, 21.778], [-9.504, -14.888, 21.695], [-11.729, -10.763, 21.794], [-9.462, -6.758, 21.772], [-7.288, -2.722, 21.65], [-13.902, -14.876, 21.725], [-7.284, -10.774, 21.689], [-13.919, -6.749, 21.73], [-9.467, -1.346, 23.097], [-7.288, -13.47, 23.076], [-9.476, -9.453, 23.168], [-7.26, -5.36, 23.141], [-13.94, -1.35, 23.103], [-11.697, -13.507, 23.13], [-13.947, -9.406, 23.164], [-11.698, -5.424, 23.168], [-13.915, -3.95, 25.377], [-11.703, 0.106, 25.377], [-13.915, -12.062, 25.377], [-11.703, -8.006, 25.377], [-9.491, -3.95, 25.377], [-7.279, 0.106, 25.377], [-9.491, -12.062, 25.377], [-7.279, -8.006, 25.377], [-11.703, -2.598, 26.888], [-9.491, -14.766, 26.888], [-11.703, -10.71, 26.888], [-9.491, -6.654, 26.888], [-7.279, -2.598, 26.888], [-13.915, -14.766, 26.888], [-7.279, -10.71, 26.888], [-13.915, -6.654, 26.888], [-9.491, -1.246, 29.159], [-7.279, -13.414, 29.159], [-9.491, -9.358, 29.159], [-7.279, -5.302, 29.159], [-13.915, -1.246, 29.159], [-11.703, -13.414, 29.159], [-13.915, -9.358, 29.159], [-11.703, -5.302, 29.159], [-13.915, -3.95, 30.669], [-11.703, 0.106, 30.669], [-13.915, -12.062, 30.669], [-11.703, -8.006, 30.669], [-9.491, -3.95, 30.669], [-7.279, 0.106, 30.669], [-9.491, -12.062, 30.669], [-7.279, -8.006, 30.669]]}, "structure_relaxed_by_DFT": {"cell_angstrom": [[-8.848, 0.0, 0.0], [0.0, -16.224, 0.0], [0.0, 0.0, 36.169]], "elements": ["O", "O", "O", "O", "O", "O", "Ba", "Ba", "Ba", "O", "O", "O", "O", "O", "O", "S", "S", "S", "S", "S", "S", "O", "O", "O", "O", "O", "O", "Ba", "Ba", "Ba", "O", "O", "O", "O", "O", "O", "O", "O", "O", "O", "O", "O", "Ba", "Ba", "Ba", "O", "O", "O", "O", "O", "O", "S", "S", "S", "S", "S", "S", "O", "O", "O", "O", "O", "O", "Ba", "Ba", "Ba", "O", "O", "O", "O", "O", "O", "O", "O", "O", "O", "O", "O", "Ba", "Ba", "Ba", "O", "O", "O", "O", "O", "O", "S", "S", "S", "S", "S", "S", "O", "O", "O", "O", "O", "O", "Ba", "Ba", "Ba", "O", "O", "O", "O", "O", "O", "O", "O", "O", "O", "O", "O", "Ba", "Ba", "Ba", "O", "O", "O", "O", "O", "O", "S", "S", "S", "S", "S", "S", "O", "O", "O", "O", "O", "O", "Ba", "Ba", "Ba", "O", "O", "O", "O", "O", "O", "Sb", "Sb", "Sb", "Sb", "Sb", "Sb", "Sb", "Sb", "Sb", "Sb", "Sb", "Sb", "Sb", "Sb", "Sb", "Sb", "Sb", "Sb", "Sb", "Sb", "Sb", "Sb", "Sb", "Sb", "Sb", "Sb", "Sb", "Sb", "Sb", "Sb", "Sb", "Sb", "Sb", "Sb", "Sb", "Sb", "Sb", "Sb", "Sb", "Sb", "Sb", "Sb", "Sb", "Sb", "Sb", "Sb", "Sb", "Sb"], "positions_angstrom": [[-7.122, -9.705, 5.5], [-7.122, -4.297, 5.5], [-7.122, -15.113, 5.5], [-0.708, -9.938, 5.826], [-0.708, -4.53, 5.826], [-0.708, -15.346, 5.826], [-6.027, -6.941, 6.414], [-6.027, -1.533, 6.414], [-6.027, -12.349, 6.414], [-3.839, -10.748, 6.521], [-3.839, -5.34, 6.521], [-3.839, -16.156, 6.521], [-3.685, -8.31, 6.386], [-3.685, -2.902, 6.386], [-3.685, -13.718, 6.386], [-8.257, -9.703, 6.445], [-8.257, -4.295, 6.445], [-8.257, -15.111, 6.445], [-3.863, -9.478, 7.285], [-3.863, -4.07, 7.285], [-3.863, -14.886, 7.285], [-8.02, -10.789, 7.463], [-8.02, -5.381, 7.463], [-8.02, -16.197, 7.463], [-8.248, -8.393, 7.187], [-8.248, -2.985, 7.187], [-8.248, -13.801, 7.187], [-1.658, -6.74, 7.543], [-1.658, -1.332, 7.543], [-1.658, -12.148, 7.543], [-5.173, -9.342, 7.966], [-5.173, -3.934, 7.966], [-5.173, -14.75, 7.966], [-2.744, -9.494, 8.265], [-2.744, -4.086, 8.265], [-2.744, -14.902, 8.265], [-6.094, -6.755, 9.077], [-6.094, -1.347, 9.077], [-6.094, -12.162, 9.077], [-3.669, -6.796, 9.445], [-3.669, -1.388, 9.445], [-3.669, -12.204, 9.445], [-7.23, -9.484, 9.808], [-7.23, -4.077, 9.808], [-7.23, -14.892, 9.808], [-0.738, -5.544, 10.01], [-0.738, -0.136, 10.01], [-0.738, -10.952, 10.01], [-0.707, -7.947, 10.0], [-0.707, -2.539, 10.0], [-0.707, -13.355, 10.0], [-4.996, -6.772, 10.074], [-4.996, -1.364, 10.074], [-4.996, -12.179, 10.074], [-0.574, -6.747, 10.877], [-0.574, -1.339, 10.877], [-0.574, -12.155, 10.877], [-5.129, -5.561, 10.929], [-5.129, -0.153, 10.929], [-5.129, -10.969, 10.929], [-5.162, -7.97, 10.94], [-5.162, -2.562, 10.94], [-5.162, -13.378, 10.94], [-2.798, -9.446, 11.076], [-2.798, -4.038, 11.076], [-2.798, -14.854, 11.076], [-8.092, -6.733, 11.498], [-8.092, -1.325, 11.498], [-8.092, -12.141, 11.498], [-1.666, -6.76, 11.875], [-1.666, -1.352, 11.875], [-1.666, -12.168, 11.875], [-7.17, -9.455, 12.634], [-7.19, -4.015, 12.62], [-7.231, -14.856, 12.6], [-0.751, -9.469, 12.957], [-0.767, -4.079, 12.97], [-0.8, -14.874, 13.02], [-6.059, -6.758, 13.412], [-6.08, -1.343, 13.414], [-6.072, -12.178, 13.402], [-3.741, -10.656, 13.565], [-3.735, -5.232, 13.537], [-3.742, -16.056, 13.567], [-3.707, -8.249, 13.532], [-3.725, -2.822, 13.544], [-3.719, -13.647, 13.558], [-8.284, -9.46, 13.608], [-8.292, -4.05, 13.606], [-8.304, -14.863, 13.617], [-3.842, -9.44, 14.413], [-3.865, -4.028, 14.403], [-3.904, -14.847, 14.421], [-8.146, -10.66, 14.486], [-8.123, -5.256, 14.467], [-8.137, -16.062, 14.486], [-8.159, -8.258, 14.484], [-8.183, -2.853, 14.492], [-8.152, -13.657, 14.481], [-1.641, -6.725, 14.643], [-1.652, -1.303, 14.691], [-1.647, -12.158, 14.682], [-5.14, -9.406, 15.099], [-5.178, -4.027, 15.061], [-5.251, -14.829, 15.008], [-2.703, -9.445, 15.368], [-2.747, -4.039, 15.377], [-2.84, -14.855, 15.45], [-6.178, -6.738, 16.234], [-6.143, -1.334, 16.229], [-6.08, -12.094, 16.207], [-3.742, -6.848, 16.468], [-3.715, -1.47, 16.555], [-3.658, -12.098, 16.602], [-7.215, -9.467, 16.93], [-7.222, -4.066, 16.946], [-7.221, -14.832, 16.981], [-0.836, -5.448, 16.979], [-0.82, -0.045, 17.033], [-0.747, -10.908, 17.207], [-0.664, -7.856, 17.232], [-0.614, -2.436, 17.353], [-0.755, -13.328, 17.074], [-5.033, -6.749, 17.185], [-5.036, -1.342, 17.22], [-5.001, -12.102, 17.23], [-0.662, -6.554, 17.977], [-0.596, -1.113, 18.066], [-0.574, -12.167, 18.014], [-5.068, -5.492, 17.972], [-5.076, -0.075, 17.987], [-5.133, -10.88, 18.065], [-5.176, -7.932, 18.072], [-5.216, -2.513, 18.119], [-5.14, -13.323, 18.057], [-2.874, -9.371, 18.033], [-2.879, -3.892, 18.047], [-2.851, -14.754, 18.15], [-8.235, -6.357, 18.665], [-8.148, -0.878, 18.698], [-8.071, -12.21, 18.57], [-1.844, -6.539, 18.871], [-1.736, -1.078, 19.007], [-1.645, -12.229, 19.027], [-11.695, -2.766, 21.63], [-9.474, -14.876, 21.492], [-11.726, -10.745, 21.622], [-9.444, -6.762, 21.661], [-7.27, -2.748, 21.48], [-13.9, -14.885, 21.515], [-7.257, -10.742, 21.504], [-13.897, -6.733, 21.559], [-9.449, -1.353, 22.922], [-7.269, -13.47, 22.886], [-9.461, -9.47, 23.025], [-7.23, -5.36, 23.015], [-13.938, -1.366, 22.941], [-11.687, -13.525, 22.938], [-13.936, -9.392, 23.01], [-11.696, -5.428, 23.047], [-13.903, -3.932, 25.173], [-11.691, 0.124, 25.173], [-13.903, -12.043, 25.173], [-11.691, -7.988, 25.173], [-9.479, -3.932, 25.173], [-7.267, 0.124, 25.173], [-9.479, -12.043, 25.173], [-7.267, -7.988, 25.173], [-11.691, -2.58, 26.683], [-9.479, -14.747, 26.683], [-11.691, -10.691, 26.683], [-9.479, -6.636, 26.683], [-7.267, -2.58, 26.683], [-13.903, -14.747, 26.683], [-7.267, -10.691, 26.683], [-13.903, -6.636, 26.683], [-9.479, -1.228, 28.954], [-7.267, -13.395, 28.954], [-9.479, -9.34, 28.954], [-7.267, -5.284, 28.954], [-13.903, -1.228, 28.954], [-11.691, -13.395, 28.954], [-13.903, -9.34, 28.954], [-11.691, -5.284, 28.954], [-13.903, -3.932, 30.464], [-11.691, 0.124, 30.464], [-13.903, -12.043, 30.464], [-11.691, -7.988, 30.464], [-9.479, -3.932, 30.464], [-7.267, 0.124, 30.464], [-9.479, -12.043, 30.464], [-7.267, -7.988, 30.464]]}, "run_times": ["search of a film's placings with PET-MAD (192 atoms): 192 s on 16 vCPUs (AMD EPYC).", "r²SCAN+rVV10 relaxation of a slab, 5 runs (48 to 192 atoms): 50 to 1,585 s each on 16 vCPUs (AMD EPYC).", "r²SCAN+rVV10 levels of a slab (192 atoms): 202 s on 16 vCPUs (AMD EPYC)."]}